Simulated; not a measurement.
{"material": "amorphous Ge₂₆As₂₂Te₃₃.₈Se₁₈.₂", "family": "chalcogenide glasses", "design": {"Ge": 26, "As": 22, "Sb": 0, "Si": 0, "Ga": 0, "chalcogens": {"Te": 65, "Se": 35}}, "nominal_atomic_percent": {"Ge": 26, "As": 22, "Te": 33.8, "Se": 18.2}, "method": "A learned potential (a NEP fitted to r²SCAN-D3) cooled 16 melts of about 400 atoms from 1400 K at 0.5 K/ps in LAMMPS. The melts were cooled under 0.1 GPa, which was then released. The densities and neighbours are the potential's, at 300 K, over the 16 that stayed amorphous. The mean coordination counts an atom's neighbours, which lie within 1.18 times the sum of the covalent radii. The neighbours are counted in the same way. The rest are means over small cells, which the potential quenched faster. r²SCAN-D3 in the DFT code relaxed the atoms without spin, in a cell whose volume the potential had set, and HSE06 was run on the result. A gap lies between a cell's highest filled and lowest empty levels at Γ. The gap without tail states leaves about four orbitals per hundred atoms out of each band. The formation energy is from the elements' crystals, with no correction. The quench is many orders of magnitude faster than any real melt's, and the glass has no hydrogen or pores, so a deposited film may be denser or lighter. This composition may crystallise or unmix when it is really melted. In tests r²SCAN-D3 lowered the potential's resting cells by 20 to 75 meV/atom, so the potential's structures are approximate.", "check_against_measurements": {"summary": "This method's density was compared with 44 bulk chalcogenide glasses. It was 5% low on average and 12% low at worst, and a change between any two was off by 4.4% (root mean square). Between like glasses of one series it did no better than keeping the volume of an atom constant. The error follows the composition, for a reason that is unchecked. Ge–As–Se glasses with at most 25% Ge and at least 60% Se were 6 to 10% too light and GeS₂ 12%, while selenides with 33 to 40% Ge were within 2%, glasses with Ga within about 3%, and tellurides 0 to 5% too light. The number density is the same quantity over the known mean mass, so it has the same errors. No deposited film was compared, and nor was any gap, formation energy or coordination number.", "properties": {"density": {"bar": "met", "least_change_taken_as_resolved": "13%"}, "number density": {"bar": "met", "least_change_taken_as_resolved": "13%"}}}, "density_g_per_cm3": {"mean": 4.891, "standard_error": 0.01}, "atoms_per_nm3": {"mean": 31.716, "standard_error": 0.067}, "mean_coordination": {"mean": 2.785, "standard_error": 0.005}, "formation_energy_ev_per_atom": {"mean": 0.016, "standard_error": 0.004}, "r2scan_gap_ev": {"mean": 0.533, "standard_error": 0.072}, "r2scan_gap_without_tail_states_ev": {"mean": 1.109, "standard_error": 0.052}, "hse06_gap_ev": {"mean": 0.803, "standard_error": 0.09}, "hse06_gap_without_tail_states_ev": {"mean": 1.474, "standard_error": 0.062}, "each_glass_density_g_per_cm3": [4.893, 4.961, 4.925, 4.876, 4.925, 4.819, 4.922, 4.891, 4.907, 4.875, 4.942, 4.83, 4.911, 4.889, 4.836, 4.851], "neighbours": {"As": {"As": {"number": 1.072, "distance_angstrom": 2.515}, "Ge": {"number": 0.763, "distance_angstrom": 2.5}, "Se": {"number": 0.288, "distance_angstrom": 2.428}, "Te": {"number": 0.92, "distance_angstrom": 2.663}}, "Ge": {"As": {"number": 0.645, "distance_angstrom": 2.5}, "Ge": {"number": 0.279, "distance_angstrom": 2.543}, "Se": {"number": 1.183, "distance_angstrom": 2.422}, "Te": {"number": 1.749, "distance_angstrom": 2.673}}, "Se": {"As": {"number": 0.348, "distance_angstrom": 2.428}, "Ge": {"number": 1.689, "distance_angstrom": 2.422}, "Te": {"number": 0.021, "distance_angstrom": 2.614}}, "Te": {"As": {"number": 0.599, "distance_angstrom": 2.663}, "Ge": {"number": 1.345, "distance_angstrom": 2.673}, "Se": {"number": 0.011, "distance_angstrom": 2.614}, "Te": {"number": 0.229, "distance_angstrom": 2.857}}}, "small_cells": {"asked": 6, "relaxed": 6, "with_hse06": 6, "whose_relaxation_ended_early": 0, "with_crystalline_order": 0}, "run_times": ["a learned potential's quench at 0.5 K/ps in LAMMPS, 4 melts to a run, 4 runs (400 to 401 atoms): 5,199 to 5,375 s each on 4 vCPUs (AMD EPYC).", "a learned potential's quench of 6 small cells in LAMMPS (81 atoms): 192 s on 4 vCPUs (AMD EPYC).", "r²SCAN-D3 relaxation, 6 runs (80 to 83 atoms): 167 to 511 s each on 16 vCPUs (Intel Xeon).", "r²SCAN-D3 single point, 6 runs (80 to 83 atoms): 11 to 28 s each on 16 vCPUs (AMD EPYC, Intel Xeon).", "HSE06 single point, 6 runs (80 to 83 atoms): 35 to 108 s each on 16 vCPUs (AMD EPYC, Intel Xeon)."]}